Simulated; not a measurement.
{"material": "amorphous Sc₀.₉Hf₀.₁O₁.₅₅ on monolayer MoS₂", "family": "amorphous insulators on monolayer channels", "design": {"channel": "MoS2", "host": "Sc", "guest": "Hf", "share": 0.1, "nitrogen": 0}, "what": "one periodic stack of amorphous Sc₀.₉Hf₀.₁O₁.₅₅ and monolayer MoS₂, with two interfaces", "formula": "Hf5Mo12Sc42H8O77S24", "method": "A stack is periodic, with one perfect trigonal prismatic sheet of 12 formula units between the two faces of a film of the insulator. The film was melted and quenched alone by the learned potential PET-MAD, with every mass set to 25 u, and four hydrogens on each face, which extra anions balance (two H₂O in an oxide). Restraints kept it within 21 Å, the anions apart, and each hydrogen on an anion near its face. That potential, with D3's dispersion, laid the sheet on the film and set the stack's height. Then r²SCAN+rVV10 relaxed its atoms for up to about eight steps at Γ, and r²SCAN at one other k-point lined up the sheet and the film's middle by the potentials at their atoms. The insulator's edges are medians over 6 cells of the glass alone, which PET-MAD quenched and r²SCAN relaxed. They are from PBE0 with 1/ε∞ of exact exchange, in one snapshot of PET-MAD's zero-point and 300 K vibrations. The sheet is cut from the 2H crystal, as r²SCAN+rVV10 relaxes that. Its edges are the free sheet's in HSE06, each moved as spin–orbit coupling moves r²SCAN's. The code is our DFT code, but for the crystal, the spin–orbit shifts and the glass's ε∞, which are VASP's.", "check_against_measurements": {"summary": "This method failed its check, against 20 barriers for holes by photoemission on MoS₂ and WS₂ of one or more layers. A change of insulator was 1.31 eV off (root mean square), where 0.5 was allowed and predicting no change gives 1.28. The values were 1.0 eV off, and the worst, one each of TiO₂ and ZnO, 2.5 eV. Three changes of channel on silica were 0.95 eV off, against 0.57. Six conduction edges by internal photoemission were from 0.4 eV too low to 1.4 eV too high. These figures are from before hydrogen was tethered to the anions in the melt. The channel's gap, which the barrier for electrons subtracts, is unchecked, as are the density, the permittivity and the bonds.", "properties": {}}, "caveats": ["The barriers rest on the dipoles of the film's faces, which the potential and the assumed amount of hydrogen set, and the standard errors leave that out. The potential feels no long-range field, and nothing keeps a film unpolarised. So a stack's barriers are for the film's middle, between faces whose own can differ by 2 eV. An insulator that is grown on a sheet may meet it quite differently, and its screening of the sheet's gap isn't included.", "A stack has a gap if r²SCAN gives it over 0.3 eV at its one k-point. The others are averaged in, and the mean is unsound if they are the majority.", "By our own rule, a cell is partly crystallised if its cations' strongest Bragg peak is over half a perfect crystal's. Glassy ones have 0.15 to 0.4 of it, and some lie between.", "The hybrid's gaps of these glasses can miss those of real films by about 2 eV either way. Silica's is 9.9 eV against a measured 8.9 (Afanas'ev and Stesmans, 2000).", "The quick quench leaves defects in some films, such as molecules of water, or silicon with under four anions."], "this_stack": {"electron_barrier_ev": 2.991, "hole_barrier_ev": 0.768, "r2scan_gap_at_one_k_point_ev": 2.027}, "mean_of_all_stacks": {"electron_barrier_ev": 2.946, "hole_barrier_ev": 0.813, "percent_with_a_gap": 100.0}, "partly_crystallised": false, "strongest_bragg_peak_of_the_cations": 0.276, "closest_pair_across_without_hydrogen": {"atoms": "S–O", "angstrom": 2.73}, "hydrogens_on_no_anion": 0, "oxygens_with_two_or_more_hydrogens": 0, "quench_ps": 14.1, "structure_from_learned_potential": {"lattice_angstrom": [[11.0, 0.0, 0.0], [-5.5, 9.526, 0.0], [0.0, 0.0, 23.605]], "sites_fractional": [["Mo", 0.1423, 0.6443, 0.0554], ["S", 0.8072, 0.3088, 0.991], ["S", 0.8076, 0.3116, 0.1235], ["Mo", 0.3089, 0.9777, 0.0568], ["S", 0.9729, 0.643, 0.9906], ["S", 0.9747, 0.6434, 0.1194], ["Mo", 0.1415, 0.1438, 0.0571], ["S", 0.8083, 0.8119, 0.9904], ["S", 0.8083, 0.8103, 0.1228], ["Mo", 0.3072, 0.476, 0.0565], ["S", 0.9748, 0.1435, 0.9913], ["S", 0.9755, 0.1436, 0.1233], ["Mo", 0.4756, 0.8122, 0.0569], ["S", 0.1373, 0.4731, 0.9915], ["S", 0.1426, 0.4795, 0.1219], ["Mo", 0.4751, 0.3108, 0.0572], ["S", 0.143, 0.9786, 0.9909], ["S", 0.1422, 0.9777, 0.1228], ["Mo", 0.6436, 0.6441, 0.0567], ["S", 0.3076, 0.31, 0.9909], ["S", 0.3076, 0.3109, 0.1229], ["Mo", 0.8084, 0.9771, 0.0572], ["S", 0.4766, 0.6451, 0.9918], ["S", 0.475, 0.6432, 0.1216], ["Mo", 0.6422, 0.1444, 0.0575], ["S", 0.3096, 0.8121, 0.9903], ["S", 0.3074, 0.8106, 0.1223], ["Mo", 0.8058, 0.475, 0.0564], ["S", 0.4762, 0.1442, 0.9914], ["S", 0.4746, 0.144, 0.1233], ["Mo", 0.9746, 0.812, 0.0561], ["S", 0.641, 0.4767, 0.9907], ["S", 0.6419, 0.4778, 0.1229], ["Mo", 0.9729, 0.3089, 0.0576], ["S", 0.6428, 0.9787, 0.9913], ["S", 0.6424, 0.9781, 0.1231], ["Sc", 0.8992, 0.9915, 0.8081], ["O", 0.1808, 0.3292, 0.7054], ["O", 0.8694, 0.3938, 0.744], ["O", 0.6107, 0.0244, 0.6023], ["O", 0.9398, 0.4003, 0.8535], ["Sc", 0.2871, 0.1729, 0.2861], ["O", 0.0766, 0.0043, 0.7817], ["O", 0.1032, 0.9052, 0.557], ["O", 0.1689, 0.2543, 0.4432], ["O", 0.41, 0.2248, 0.774], ["Sc", 0.5632, 0.4548, 0.3085], ["Sc", 0.5916, 0.6437, 0.4838], ["O", 0.8809, 0.239, 0.6555], ["Sc", 0.582, 0.9056, 0.794], ["Sc", 0.4429, 0.0278, 0.6426], ["Sc", 0.7264, 0.0376, 0.673], ["O", 0.7955, 0.1131, 0.5173], ["O", 0.3171, 0.3257, 0.5532], ["Sc", 0.6745, 0.9079, 0.5498], ["Sc", 0.9638, 0.1202, 0.4706], ["Sc", 0.9543, 0.8001, 0.488], ["O", 0.093, 0.0686, 0.6682], ["Sc", 0.7286, 0.9332, 0.2782], ["O", 0.6281, 0.1088, 0.8176], ["O", 0.1635, 0.4695, 0.3527], ["Hf", 0.9615, 0.793, 0.297], ["O", 0.47, 0.9517, 0.4976], ["O", 0.0528, 0.412, 0.2476], ["Sc", 0.4247, 0.7116, 0.3237], ["O", 0.0199, 0.134, 0.5658], ["O", 0.2913, 0.8065, 0.622], ["Sc", 0.071, 0.7147, 0.6096], ["O", 0.9626, 0.1749, 0.8409], ["O", 0.2831, 0.568, 0.8834], ["O", 0.896, 0.9175, 0.2698], ["O", 0.7708, 0.6348, 0.4526], ["O", 0.6721, 0.4768, 0.6503], ["O", 0.5271, 0.7061, 0.5649], ["Sc", 0.2352, 0.414, 0.5043], ["Sc", 0.0571, 0.8447, 0.7323], ["O", 0.7717, 0.3315, 0.5698], ["O", 0.7884, 0.0405, 0.7553], ["Sc", 0.2204, 0.1731, 0.7384], ["O", 0.9858, 0.526, 0.6445], ["O", 0.9643, 0.7833, 0.6549], ["Sc", 0.2911, 0.9572, 0.5133], ["Hf", 0.968, 0.9443, 0.6065], ["Sc", 0.4997, 0.2085, 0.4131], ["O", 0.0247, 0.6926, 0.3572], ["O", 0.7055, 0.828, 0.8307], ["Hf", 0.5566, 0.9379, 0.4204], ["Sc", 0.2949, 0.4045, 0.3784], ["Sc", 0.3296, 0.6291, 0.6034], ["O", 0.4262, 0.1132, 0.572], ["O", 0.1198, 0.7073, 0.7564], ["O", 0.1624, 0.9635, 0.3287], ["O", 0.771, 0.6324, 0.3151], ["O", 0.0816, 0.6901, 0.869], ["Hf", 0.3505, 0.5166, 0.7395], ["O", 0.9117, 0.16, 0.3922], ["Sc", 0.7609, 0.4813, 0.5146], ["Sc", 0.6398, 0.6491, 0.6211], ["O", 0.9933, 0.9646, 0.4404], ["Sc", 0.9997, 0.2703, 0.3172], ["O", 0.3778, 0.8924, 0.8098], ["Sc", 0.0574, 0.4286, 0.697], ["Sc", 0.619, 0.148, 0.5269], ["O", 0.2689, 0.3419, 0.8066], ["O", 0.8766, 0.7102, 0.7759], ["Sc", 0.0739, 0.562, 0.3047], ["O", 0.2463, 0.6089, 0.5246], ["Sc", 0.1694, 0.0976, 0.3992], ["O", 0.4036, 0.5113, 0.4511], ["O", 0.2541, 0.5985, 0.6852], ["O", 0.0216, 0.3579, 0.4883], ["Sc", 0.9389, 0.2827, 0.5705], ["Sc", 0.6946, 0.6439, 0.8108], ["O", 0.1539, 0.7922, 0.4559], ["Sc", 0.5307, 0.3635, 0.7105], ["Sc", 0.4643, 0.083, 0.7682], ["O", 0.2618, 0.7433, 0.3048], ["O", 0.4542, 0.3131, 0.2514], ["O", 0.5731, 0.3009, 0.4957], ["O", 0.4507, 0.5441, 0.3285], ["O", 0.4404, 0.0197, 0.3698], ["Hf", 0.2498, 0.8478, 0.3738], ["Sc", 0.1918, 0.2607, 0.6232], ["O", 0.882, 0.4745, 0.4509], ["O", 0.8956, 0.3967, 0.3446], ["O", 0.9673, 0.6319, 0.5372], ["O", 0.6346, 0.3809, 0.3694], ["O", 0.2893, 0.9702, 0.7096], ["O", 0.763, 0.8922, 0.6363], ["O", 0.8107, 0.1422, 0.2695], ["Sc", 0.9353, 0.5559, 0.8056], ["Sc", 0.2498, 0.6936, 0.8294], ["Sc", 0.3119, 0.7895, 0.7169], ["Sc", 0.7836, 0.3736, 0.6571], ["O", 0.6568, 0.1566, 0.4343], ["Sc", 0.1133, 0.3774, 0.8533], ["Sc", 0.4806, 0.3229, 0.5752], ["O", 0.371, 0.7642, 0.4023], ["O", 0.3006, 0.0734, 0.4494], ["O", 0.6445, 0.8449, 0.4659], ["O", 0.0143, 0.686, 0.244], ["Sc", 0.8575, 0.2949, 0.4198], ["O", 0.3686, 0.2565, 0.3627], ["O", 0.5402, 0.7874, 0.2458], ["O", 0.7428, 0.5057, 0.848], ["O", 0.1476, 0.4105, 0.5982], ["O", 0.4186, 0.7052, 0.7751], ["O", 0.5256, 0.9426, 0.7113], ["O", 0.5369, 0.522, 0.7615], ["O", 0.5878, 0.2089, 0.693], ["O", 0.8234, 0.8273, 0.542], ["Sc", 0.0864, 0.5898, 0.4822], ["O", 0.6192, 0.5314, 0.5505], ["O", 0.457, 0.5653, 0.6601], ["Sc", 0.8214, 0.5414, 0.3822], ["O", 0.1555, 0.4921, 0.7832], ["O", 0.6165, 0.8794, 0.3474], ["Sc", 0.8262, 0.2337, 0.8027], ["O", 0.3712, 0.2689, 0.6592], ["O", 0.1486, 0.2186, 0.3184], ["H", 0.9919, 0.3798, 0.2152], ["H", 0.5104, 0.747, 0.2087], ["H", 0.0026, 0.6731, 0.2033], ["H", 0.7549, 0.1871, 0.2723], ["H", 0.709, 0.4363, 0.8775], ["H", 0.342, 0.5918, 0.9165], ["H", 0.3435, 0.3309, 0.8229], ["H", 0.0923, 0.7825, 0.871]]}, "structure_after_r2scan": {"lattice_angstrom": [[11.0, 0.0, 0.0], [-5.5, 9.526, 0.0], [0.0, 0.0, 23.605]], "sites_fractional": [["Mo", 0.1091, 0.5733, 0.0492], ["S", 0.7736, 0.2382, 0.9833], ["S", 0.7757, 0.2395, 0.1162], ["Mo", 0.2751, 0.907, 0.0517], ["S", 0.9411, 0.5722, 0.9835], ["S", 0.9417, 0.5714, 0.1151], ["Mo", 0.1078, 0.073, 0.0505], ["S", 0.7748, 0.7385, 0.9838], ["S", 0.7756, 0.7397, 0.1166], ["Mo", 0.2757, 0.4057, 0.0501], ["S", 0.9413, 0.0712, 0.9835], ["S", 0.9406, 0.0729, 0.1163], ["Mo", 0.4414, 0.7397, 0.0507], ["S", 0.1083, 0.4045, 0.9836], ["S", 0.1081, 0.4055, 0.1149], ["Mo", 0.4415, 0.2393, 0.0512], ["S", 0.1092, 0.9069, 0.9846], ["S", 0.1069, 0.9064, 0.117], ["Mo", 0.6092, 0.5724, 0.0508], ["S", 0.2754, 0.2387, 0.9843], ["S", 0.2743, 0.2393, 0.117], ["Mo", 0.7749, 0.9056, 0.0499], ["S", 0.4439, 0.5735, 0.985], ["S", 0.4419, 0.5724, 0.1168], ["Mo", 0.6082, 0.0729, 0.0504], ["S", 0.2764, 0.744, 0.9854], ["S", 0.2739, 0.7382, 0.1172], ["Mo", 0.7746, 0.405, 0.0498], ["S", 0.4409, 0.0727, 0.9848], ["S", 0.4427, 0.0735, 0.1175], ["Mo", 0.9416, 0.7392, 0.05], ["S", 0.607, 0.4048, 0.9844], ["S", 0.6095, 0.4059, 0.1169], ["Mo", 0.9406, 0.2381, 0.0493], ["S", 0.6073, 0.9059, 0.9839], ["S", 0.6094, 0.907, 0.1162], ["Sc", 0.912, 0.0183, 0.8092], ["O", 0.2149, 0.3494, 0.712], ["O", 0.8863, 0.4187, 0.7473], ["O", 0.6119, 0.0472, 0.606], ["O", 0.9517, 0.4259, 0.8577], ["Sc", 0.292, 0.1833, 0.2877], ["O", 0.085, 0.0254, 0.7804], ["O", 0.1073, 0.9235, 0.5581], ["O", 0.1802, 0.2761, 0.4428], ["O", 0.4228, 0.2623, 0.7728], ["Sc", 0.5713, 0.459, 0.3078], ["Sc", 0.6022, 0.6627, 0.4872], ["O", 0.8925, 0.2627, 0.6588], ["Sc", 0.5927, 0.9348, 0.7985], ["Sc", 0.4501, 0.073, 0.6464], ["Sc", 0.732, 0.0643, 0.6759], ["O", 0.8018, 0.1294, 0.5219], ["O", 0.3223, 0.3579, 0.5535], ["Sc", 0.6723, 0.9244, 0.5546], ["Sc", 0.9733, 0.1435, 0.4739], ["Sc", 0.9593, 0.819, 0.4907], ["O", 0.1038, 0.0952, 0.6652], ["Sc", 0.7262, 0.934, 0.2816], ["O", 0.6434, 0.141, 0.8215], ["O", 0.1965, 0.5014, 0.3442], ["Hf", 0.9676, 0.8029, 0.2944], ["O", 0.475, 0.9636, 0.5002], ["O", 0.0522, 0.4207, 0.2452], ["Sc", 0.4174, 0.7104, 0.326], ["O", 0.0325, 0.1605, 0.5663], ["O", 0.2936, 0.8289, 0.6266], ["Sc", 0.0755, 0.7384, 0.6119], ["O", 0.9811, 0.2029, 0.8421], ["O", 0.2827, 0.6038, 0.8908], ["O", 0.8977, 0.9258, 0.2708], ["O", 0.7771, 0.6525, 0.4539], ["O", 0.7073, 0.5203, 0.6588], ["O", 0.5287, 0.7194, 0.5721], ["Sc", 0.2454, 0.4387, 0.5009], ["Sc", 0.0586, 0.8572, 0.7363], ["O", 0.7795, 0.3519, 0.573], ["O", 0.7968, 0.0659, 0.7582], ["Sc", 0.2381, 0.1728, 0.7317], ["O", 0.0048, 0.5549, 0.6494], ["O", 0.9717, 0.8104, 0.6575], ["Sc", 0.2958, 0.9719, 0.5137], ["Hf", 0.9736, 0.9683, 0.6068], ["Sc", 0.5091, 0.2215, 0.413], ["O", 0.0297, 0.7039, 0.355], ["O", 0.7202, 0.8577, 0.8346], ["Hf", 0.5549, 0.9448, 0.4223], ["Sc", 0.309, 0.4188, 0.377], ["Sc", 0.3302, 0.6527, 0.6037], ["O", 0.4322, 0.129, 0.5685], ["O", 0.1359, 0.732, 0.7596], ["O", 0.1654, 0.9768, 0.3292], ["O", 0.7784, 0.642, 0.3129], ["O", 0.089, 0.7184, 0.8726], ["Hf", 0.3684, 0.5416, 0.7485], ["O", 0.9233, 0.1802, 0.3941], ["Sc", 0.7696, 0.4972, 0.5176], ["Sc", 0.6537, 0.6657, 0.6248], ["O", 0.0024, 0.9868, 0.4448], ["Sc", 0.0053, 0.2832, 0.3177], ["O", 0.3906, 0.9276, 0.8143], ["Sc", 0.0803, 0.455, 0.6981], ["Sc", 0.6256, 0.1637, 0.5286], ["O", 0.3149, 0.4146, 0.8272], ["O", 0.8887, 0.7319, 0.7826], ["Sc", 0.0832, 0.5764, 0.3018], ["O", 0.248, 0.6271, 0.5263], ["Sc", 0.1749, 0.1134, 0.4011], ["O", 0.4163, 0.5338, 0.4509], ["O", 0.2848, 0.6264, 0.6885], ["O", 0.0279, 0.3758, 0.4897], ["Sc", 0.9466, 0.3027, 0.5739], ["Sc", 0.7084, 0.6697, 0.8196], ["O", 0.154, 0.8092, 0.4556], ["Sc", 0.5391, 0.406, 0.7068], ["Sc", 0.4829, 0.1197, 0.7721], ["O", 0.2688, 0.7627, 0.303], ["O", 0.4581, 0.3185, 0.2504], ["O", 0.5848, 0.3192, 0.4942], ["O", 0.4691, 0.5567, 0.3294], ["O", 0.4434, 0.0306, 0.3717], ["Hf", 0.2526, 0.8597, 0.3729], ["Sc", 0.2076, 0.2885, 0.6256], ["O", 0.8873, 0.4908, 0.4518], ["O", 0.9184, 0.4116, 0.3458], ["O", 0.9738, 0.6499, 0.539], ["O", 0.6524, 0.3902, 0.3683], ["O", 0.2981, 0.0051, 0.7138], ["O", 0.771, 0.9207, 0.6376], ["O", 0.8137, 0.1458, 0.2725], ["Sc", 0.9437, 0.5757, 0.8096], ["Sc", 0.2599, 0.7298, 0.8311], ["Sc", 0.3259, 0.8174, 0.717], ["Sc", 0.7993, 0.4012, 0.6632], ["O", 0.6617, 0.1643, 0.4358], ["Sc", 0.1273, 0.4059, 0.8557], ["Sc", 0.4783, 0.3349, 0.5679], ["O", 0.3665, 0.7723, 0.404], ["O", 0.3106, 0.0956, 0.4515], ["O", 0.646, 0.8589, 0.4704], ["O", 0.0203, 0.6991, 0.2389], ["Sc", 0.8607, 0.3097, 0.4203], ["O", 0.3818, 0.2725, 0.3621], ["O", 0.5389, 0.7895, 0.2477], ["O", 0.7568, 0.5287, 0.8547], ["O", 0.1522, 0.4343, 0.6078], ["O", 0.4288, 0.7347, 0.7814], ["O", 0.5335, 0.9753, 0.7163], ["O", 0.5578, 0.5539, 0.7693], ["O", 0.6023, 0.2411, 0.696], ["O", 0.8238, 0.8392, 0.545], ["Sc", 0.0884, 0.6081, 0.4829], ["O", 0.628, 0.5453, 0.5541], ["O", 0.4789, 0.5563, 0.6694], ["Sc", 0.8275, 0.5626, 0.3843], ["O", 0.1657, 0.5119, 0.7835], ["O", 0.6133, 0.8827, 0.3501], ["Sc", 0.8421, 0.2595, 0.805], ["O", 0.3891, 0.2708, 0.6511], ["O", 0.1578, 0.2342, 0.3212], ["H", 0.9807, 0.3808, 0.2165], ["H", 0.5093, 0.7395, 0.2125], ["H", 0.9884, 0.6638, 0.2012], ["H", 0.756, 0.1887, 0.2759], ["H", 0.7164, 0.4486, 0.8794], ["H", 0.3654, 0.596, 0.8849], ["H", 0.3621, 0.3595, 0.8266], ["H", 0.0908, 0.8069, 0.8732]]}, "definitions": "The barrier for holes is the channel's valence edge less the insulator's, and that for electrons is the insulator's conduction edge less the channel's. By our own rule, the glass's valence edge passes over one filled level for every 20 anions, which in oxides usually puts it 0.2 to 0.7 eV under the highest, and with nitrogen can put it further. Its conduction edge passes over up to as many empty levels that are spread over fewer than ten atoms.", "run_times": ["r²SCAN and HSE06 on the channel in our DFT code, 2 runs (3 to 12 atoms): 8 to 30 s each on 16 vCPUs (AMD EPYC, Intel Xeon).", "melt, quench and vibrations of the glass with PET-MAD, 6 runs (102 atoms): 848 to 882 s each on 4 vCPUs (Intel Xeon).", "r²SCAN relaxation of the glass in our DFT code, 6 runs (102 atoms): 96 to 300 s each on 16 vCPUs (AMD EPYC, Intel Xeon).", "levels of the glass in our DFT code, once with HSE06 and twice with dielectric-dependent PBE0, 6 runs (102 atoms): 408 to 604 s each on 16 vCPUs (AMD EPYC, Intel Xeon).", "melt and quench of the film with PET-MAD, 16 runs (132 atoms): 2,021 to 2,594 s each on 4 vCPUs (AMD EPYC).", "relaxation of the sheet on the film with PET-MAD and D3, 16 runs (168 atoms): 514 to 681 s each on 4 vCPUs (AMD EPYC).", "r²SCAN+rVV10 relaxation of the stack in our DFT code, 16 runs (168 atoms): 72 to 140 s each on 16 vCPUs (AMD EPYC, Intel Xeon)."]}